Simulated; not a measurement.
{"formula": "Zn2P2S6", "space_group": "C2/m", "property": "the band gap in LAK, TASK, mTASK or HLE17, semilocal stand-ins for a hybrid", "method": {"name": "a meta-GGA made for gaps, starting from the crystal as relaxed in r²SCAN+rVV10", "program": "VASP 6.6.1", "settings": {"functional": "mTASK"}, "run_in": "mTASK", "in_general": "Each meta-GGA is self-consistent on the ground state's structure and magnetic order, without spin–orbit coupling. Against measured gaps, our mean signed errors for s–p semiconductors and for insulators over 4.5 eV were: TASK +0.1 and −0.5 eV, mTASK +0.4 and +0.5, LAK −0.2 and −2.4, HLE17 −0.3 and −1.7, and r²SCAN −0.6 and −2.5. All were low for oxides with empty d shells, and TASK averaged −0.7 in oxides and fluorides. VASP gives the levels, and our own scripts find the band edges. Any check in GPAW calls Libxc through a wrapper of our own for LAK and HLE17, and makes some of its PAW files afresh."}, "structure": {"cell": {"a": 5.946, "b": 10.297, "c": 6.758, "beta": 106.93}, "sites": [["Zn", "4g", 0, 0.1674, 0], ["P", "4i", 0.4434, 0, 0.8303], ["S", "4i", 0.2505, 0, 0.2462], ["S", "8j", 0.2474, 0.3345, 0.2474]], "relaxed_in": "r²SCAN+rVV10", "starting_structure": "a calculated one from the Materials Project"}, "values": {"band_gap_in_mTASK_in_eV": 3.56, "excess_of_the_least_direct_gap_over_the_band_gap_in_mTASK_in_eV": 0.15}, "notes_on_the_results": {"notes": ["Band gap in mTASK, by VASP, on the structure that r²SCAN+rVV10 gave: 3.56 eV, indirect, from a point near k = (0.33, 0.98, −0.39) to Γ. The least direct gap is 3.71 eV, at a point near k = (0.28, 0.97, −0.34). Here k is in the reciprocal axes of the conventional cell.", "Band gap in r²SCAN+rVV10 itself, by our DFT code in the ground state: 2.51 eV, indirect, from a point near k = (0.33, 1, −0.4) to Γ."]}, "run_times": {"this_calculation": ["VASP, mTASK ground state and band-edge search (10 atoms, 48 k-points): 3.8 min on 16 vCPUs (AMD EPYC)."]}}